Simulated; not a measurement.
{"formula": "Pb2FeO2BrCl", "space_group": "Cm", "property": "magnetic ground state among collinear orders", "method": {"name": "r²SCAN+U+rVV10 (U = 2.5 eV on Fe)", "program": "dft", "known_error": "On oxides and halides with a U in our tests, it told rightly whether a magnet has a net moment or is an antiferromagnet in 158 of 184, missed measured ordered moments by 0.3 μB on average, and gave an order to 10 of 11 that really have none. Its competing phases and elements may have used any of our builds. Put on one zero, their energies agreed within 0.13 meV per atom in nine of ten, but about one magnetic run in fifty ended in another state."}, "notes": ["The moments are spins alone, and a site's is that within a sphere whose radius is about 0.4 of its atom's shortest bond.", "A label such as O1 counts that element's sites, in the structure's order.", "The values with spin–orbit coupling rest on a further run, with no atom moved and the spins started along c. All the others leave it out.", "In our tests on oxides, the gap in r²SCAN with a U missed measured ones by 0.5 eV on average, and was about as often too wide as too narrow.", "With spin–orbit coupling a gap in r²SCAN+U+rVV10 is usually too narrow, so it needn't be nearer the real one than the gap without."], "caution": "Some of these results are doubtful; see the notes after them.", "structure": {"cell": {"a": 11.753, "b": 3.805, "c": 7.663, "beta": 122.4}, "sites": [["Pb", "2a", 0, 0, 0], ["Pb", "2a", 0.3739, 0, 0.5226], ["Fe", "2a", 0.1847, 0, 0.7518], ["O", "2a", 0.0024, 0, 0.6969], ["O", "2a", 0.3708, 0, 0.8229], ["Br", "2a", 0.7538, 0, 0.0616], ["Cl", "2a", 0.6239, 0, 0.4783]], "relaxed_in": "r²SCAN+U+rVV10 (U = 2.5 eV on Fe)", "starting_structure": "a calculated one from the Open Quantum Materials Database"}, "values": {"magnetic_order": "antiferromagnetic", "kind_of_order_is_decided_in_this_method": true, "net_moment_μB_per_formula_unit": 0.0, "site_moments_μB": {"Fe": [3.29, -3.29], "O1": [0.04, -0.04], "O2": [0.04, -0.04], "Br": [0.04, -0.04], "Cl": [0.05, -0.05]}, "with_spin_orbit": {"sizes_of_spin_moments_μB": {"Fe": 3.29}}, "without_it_on_the_same_k_points": {"sizes_of_spin_moments_μB": {"Fe": 3.29}}, "list_of_orders": [{"order": "the ground state's order (spins opposed in none of the Fe–Fe pairs at 3.80 Å, all at 6.18 Å and all at 6.97 Å)", "energy_meV_per_magnetic_atom": -1.9}, {"order": "spins opposed in none of the Fe–Fe pairs at 3.80 Å, none at 6.18 Å and all at 6.97 Å", "energy_meV_per_magnetic_atom": -1.8}, {"order": "spins opposed in none of the Fe–Fe pairs at 3.80 Å, all at 6.18 Å and none at 6.97 Å", "energy_meV_per_magnetic_atom": -1.2}, {"order": "parallel spins", "energy_meV_per_magnetic_atom": 0}, {"order": "spins opposed in all of the Fe–Fe pairs at 3.80 Å, half at 6.18 Å and half at 6.97 Å", "energy_meV_per_magnetic_atom": 0.2}]}, "ground_state": {"method": "r²SCAN+U+rVV10", "program": "dft", "energy_above_hull_meV_per_atom": 0}, "notes_on_the_results": {"notes": ["By their coarse meshes of k-points, the list's energies can be several meV off.", "Spins are parallel out to 3.80 Å, and opposed in all of the Fe–Fe pairs at 6.18 Å and in all at 6.97 Å. The spins form alternating (100) layers, 5.0 Å apart.", "This is the lowest state found from six collinear starts. The list's distances and energies, per Fe, are from rougher runs with fewer k-points, on the structure relaxed from parallel spins. With the full k-points, and relaxed only where that promised a gain, this state lies 1.9 meV per Fe below parallel spins. Relaxing this order promised next to no gain, so its structure is the one to which the parallel start relaxed. The list leaves out the state without moments, which lies at +2676.", "The electrons with a U may settle in several states, and this is the lowest that a search found in this cell."]}}